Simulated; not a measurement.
{"formula": "U2Fe12P7", "space_group": "P-6", "property": "magnetic ground state among collinear orders", "method": {"name": "r²SCAN", "program": "dft", "known_error": "On compounds of Ce, Yb and the actinides in our tests, it told rightly whether a magnet has a net moment or is an antiferromagnet in 29 of 41, and gave moments to 30 of 43 that have no magnetic order. Its competing phases and elements may have used any of our builds. Put on one zero, their energies agreed within 0.13 meV per atom in nine of ten, but about one magnetic run in fifty ended in another state."}, "notes": ["The moments are spins alone, and a site's is that within a sphere whose radius is about 0.4 of its atom's shortest bond.", "A label such as U1 counts that element's sites, in the structure's order.", "The values with spin–orbit coupling rest on a further run, with no atom moved and the spins started along c. All the others leave it out. A small change in an actinide's spin doesn't show that the coupling matters little.", "The polarisation is averaged over about 0.1 eV.", "Moments that are too large can reverse the polarisation's sign, as they do in iron.", "r²SCAN puts the magnetic metals Cr, Fe and Co too low in energy beside many of their compounds, so one that has been made can seem unstable, most of all where that element is among its competing phases.", "A partly filled 5f shell has several states in r²SCAN, and a calculation can end in one that is up to 0.1 eV per atom above the lowest, with another gap and another ranking of the magnetic orders. In our tests, r²SCAN's volumes for metals with moments on uranium ran from 4% too small to 7% too large.", "The moments on uranium are the spins alone, without the orbital moment, which opposes the spin and is usually as large or larger. The real moments on uranium, and their order, may be quite different, and in many such metals they vanish.", "In our tests r²SCAN made most magnetic metals' net moments too large, a few by over half. A weak moment can be several times too large, and even a large one may not be real.", "DFT can miss strong correlation in the 5f bands of uranium, so the real states at the Fermi level may be quite different."], "caution": "Some of these results are doubtful; see the notes after them.", "structure": {"cell": {"a": 8.986, "c": 3.639}, "sites": [["U", "1a", 0, 0, 0], ["U", "1d", "1/3", "2/3", 0.5], ["Fe", "3j", 0.0992, 0.4, 0], ["Fe", "3j", 0.3907, 0.2077, 0], ["Fe", "3k", 0.0496, 0.7735, 0.5], ["Fe", "3k", 0.5475, 0.1131, 0.5], ["P", "1e", "2/3", "1/3", 0], ["P", "3j", 0.0732, 0.6377, 0], ["P", "3k", 0.2667, 0.0439, 0.5]], "relaxed_in": "r²SCAN", "starting_structure": "a calculated one from the Materials Project"}, "values": {"magnetic_order": "ferrimagnetic", "kind_of_order_is_decided_in_this_method": false, "net_moment_μB_per_formula_unit": 3.29, "magnetisation_T": 0.15, "site_moments_μB": {"U1": 1.5, "U2": 1.79, "Fe1": -1.2, "Fe2": -0.84, "Fe3": -0.52, "Fe4": 2.41}, "spin_polarisation_at_fermi_level_percent": 70, "with_spin_orbit": {"sizes_of_spin_moments_μB": {"U": {"from": 1.14, "to": 1.6}, "Fe": {"from": 0.4, "to": 2.4}}, "net_spin_moment_μB_per_formula_unit": 3.04}, "without_it_on_the_same_k_points": {"sizes_of_spin_moments_μB": {"U": {"from": 1.47, "to": 1.77}, "Fe": {"from": 0.48, "to": 2.41}}, "net_spin_moment_μB_per_formula_unit": 3.24}, "list_of_orders": [{"order": "the ground state's order (spins opposed in none of the Fe2–Fe3 pairs at 2.60 Å and all of the Fe3–Fe4 pairs at 2.64 Å)", "energy_meV_per_magnetic_atom": 0}, {"order": "spins opposed in all of the Fe2–Fe3 pairs at 2.60 Å and none of the Fe3–Fe4 pairs at 2.64 Å", "energy_meV_per_magnetic_atom": 3.2}, {"order": "spins opposed in all of the Fe2–Fe3 pairs at 2.60 Å and none of the Fe3–Fe4 pairs at 2.64 Å (0.3 to 2.4 μB on only 11/12 of the Fe)", "energy_meV_per_magnetic_atom": 3.9}]}, "ground_state": {"method": "r²SCAN", "program": "dft", "energy_above_hull_meV_per_atom": 13}, "notes_on_the_results": {"notes": ["By their coarse meshes of k-points, the list's energies can be several meV off.", "The magnetic order is undecided, since the lowest states are too close to rank with confidence. One of them has a net moment of 1.3 μB per formula unit, and the values are for another. Spins are parallel out to 2.60 Å, and opposed in all of the Fe3–Fe4 pairs at 2.64 Å and in none of the Fe1–Fe3 pairs at 2.67 Å.", "This is the lowest state found from 87 collinear starts. The list's distances and energies, per U or Fe atom, are from rougher runs with fewer k-points, on the structure relaxed from parallel spins. Some spins of a parallel start turned over by themselves, so there is no relaxed parallel state to compare with. The list leaves out further states, from +19.2 up."]}}